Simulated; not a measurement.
{"formula": "AcAg2Zn3", "space_group": "P6/mmm", "property": "optical response and colour of a metal", "method": {"name": "r²SCAN", "program": "dft", "known_error": "In our tests on 21 metals, its reflectance near 633 nm missed the measured one by 4 percentage points in the median, but by 19 to 28 in copper, TiN and AuAl₂, and in an earlier test by 38 in VN."}, "notes": ["The spectrum is that of independent particles, without local fields or spin–orbit coupling. The free electrons' damping isn't calculated, but taken as 0.1 eV. The transitions between bands are smeared by 0.1 eV, and their lifetimes, which would smooth peaks and dips, are left out.", "A reflectance is a flat surface's at normal incidence, and the colour is that of its mirror reflection in daylight. They and ε are means over polarisations. The film is free-standing and has that mean ε, and the sunlight is AM1.5G. The sphere is far smaller than the wavelength, and a value for a range is a mean over photon energy. The dip is the lowest clear local minimum from 390 to 750 nm, and its place is only rough.", "r²SCAN puts the filled d bands of Ag too high, so any transitions from them begin too low, in a true metal by some tenths of an eV.", "The lowest plasmon is taken as the first energy at which ε₁ rises through zero with an ε₂ under 2, or under 5 if that zero is sharp. The strongest peak of energy loss can lie far higher. Over 8 eV ε₁ often grazes zero, so the plasmon can be many eV wide, and another zero could have counted. Its energy hasn't been tested against measurement."], "values": {"unscreened_plasma_energy_of_free_electrons_eV": 5.4, "least_unscreened_plasma_energy_over_polarisations_eV": 5.23, "polarisation_of_plasmon_and_onset": "none, as they are those of the mean ε", "lowest_plasmon_eV": 11.19, "interband_onset_eV": null, "reflectance_percent": {"450 nm": 64, "550 nm": 59, "633 nm": 60, "650 nm": 61}, "permittivity_at_633_nm": {"ε1": -6.1, "ε2": 19}, "dip_in_reflectance": {"wavelength_nm": 560, "reflectance_percent": 58}, "interband_ε2": {"0.5 eV": 67, "0.75 eV": 56, "1 eV": 34, "1.25 eV": 30, "1.5 eV": 20, "2 eV": 18, "3 eV": 9.0, "5 eV": 5.2}, "plasmonic_quality_−ε1/ε2_at_633_nm": 0.33, "colour_CIELAB": {"L*": 82, "a*": -1, "b*": -3, "C*": 3}, "sunlight_absorbed_by_an_opaque_piece_percent": 32, "daylight_through_a_10_nm_film_percent": 23, "width_of_hyperbolic_range_eV": 0.0, "absorption_of_a_small_sphere_in_water_um2_per_um3": {"400 to 700 nm": 19, "700 to 1350 nm": 4.7}, "mean_interband_ε2_from_800_to_2500_nm": 40}, "structure": {"cell": {"a": 5.593, "c": 4.467}, "sites": [["Ac", "1a", 0, 0, 0], ["Ag", "2c", "1/3", "2/3", 0], ["Zn", "3g", 0.5, 0, 0.5]], "relaxed_in": "r²SCAN", "starting_structure": "a guess, made by putting other elements into another crystal's structure, and relaxing or resizing it with learned potentials"}, "ground_state": {"method": "r²SCAN", "program": "dft", "energy_above_hull_meV_per_atom": 2, "magnetic_order": "none"}, "notes_on_the_results": {"notes": ["The free electrons' plasma energy is 5.40 eV (5.2 across c and 5.7 along c). With the transitions between bands, the lowest plasmon lies at 11.19 eV, where the mean ε₁ rises through zero and ε₂, with the free electrons' part, is 1.2.", "The mean ε₂ of the transitions between bands is already over 1 at 0.3 eV, the lowest energy that is looked at, so no onset is given. A clear window, in which it stays under 1 just above the plasmon, is looked for only where the plasmon lies under 5 eV.", "The absorption of a small sphere of it in water has no strong, clear peak between 0.5 and 5 eV, but rises to 98 μm² per μm³ by 5 eV. The sphere's plasmon needs ε₁ near −3.5 and a small ε₂."]}, "run_times": {"this_property": ["r²SCAN single point with independent-particle optics (6 atoms, 640 k-points, 48 empty bands, k·p interpolation between the k-points): 43 min on 4 vCPUs (Intel Xeon)."]}}